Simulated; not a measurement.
{"formula": "Zr4Ni2S", "space_group": "C2/m", "property": "Bader charges", "method": {"name": "r²SCAN, with Bader's analysis of the density", "program": "our DFT code", "known_error": "In our tests on over 100 crystals, our DFT code's and VASP's mean charges of an element differed by 0.01 e in the median, and by about 0.3 e at most, in perchlorates, where our DFT code's match a calculation with all the electrons."}, "notes": ["A Bader charge is not an oxidation state: in a salt it's usually smaller, and in an alloy it also counts how the atoms share the space.", "Our own script averages the atoms' charges, and gives any maximum of the density on a bond between two like atoms of a non-metal or metalloid to those atoms.", "Electrons between the atoms, as in an electride, count as an atom's unless the density has a maximum there."], "values": {"mean_charges_e": {"Zr": 1.27, "Ni": -1.7, "S": -1.71}, "mean_basin_volumes_Å3": {"Zr": 16.6, "Ni": 20.6, "S": 20.4}}, "structure": {"cell": {"a": 11.465, "b": 3.48, "c": 7.89, "beta": 125.41}, "sites": [["Zr", "4i", 0.0885, 0, 0.3828], ["Zr", "4i", 0.3129, 0, 0.9017], ["Ni", "4i", 0.3833, 0, 0.3313], ["S", "2a", 0, 0, 0]], "relaxed_in": "r²SCAN", "starting_structure": "a calculated one from the Alexandria database"}, "ground_state": {"method": "r²SCAN", "program": "our DFT code", "energy_above_hull_meV_per_atom": 45, "magnetic_order": "none"}, "run_times": {"this_property": ["Our DFT code, r²SCAN single point with Bader charges (7 atoms, 756 k-points): 13 s on 16 vCPUs (AMD EPYC)."]}}